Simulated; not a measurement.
{"formula": "SrGa2Si2O8", "space_group": "P2_1/c", "property": "point defect", "of": {"defect": "Si on Ga's site", "site": ["Ga", "4e", 0.0731, 0.6902, 0.0534]}, "method": {"name": "HSE06 supercell at one k-point, with the atoms held where r²SCAN left them after a search in PBEsol, and corrected for its size", "program": "VASP 6.6.1, with our DFT code for the band gap and the permittivities, and pydefect 0.10.1 for the correction"}, "notes": ["Charges from +1 to −1 were calculated, in a supercell of 104 atoms whose images lie 12.2 Å apart. There, at one mean-value k-point, away from Γ, VASP relaxed twelve defect structures with PBEsol, and then, with r²SCAN, the best at each charge that the defect held. A relaxation stops, often at its first step in the second functional, once it is predicted to gain under 4 meV more in the first or 8 meV in the second, and that gain is counted. One that runs out of steps may have up to 50 meV left. The size correction (after Kumagai and Oba) uses a static permittivity of 6.5 to 7.1 by axis. Of two sites it is on the one that is lowest at a charge of +1, by 0.02 eV in PBEsol. Its other charges were started only there, and on another site its levels may differ.", "Only the nearest neighbours are listed, so longer bonds may be left out.", "The remaining notes are on the crystal's structure and ground state.", "The gap in r²SCAN is typically 20 to 30% too narrow, by our tests."], "caution": "Some of these results are doubtful; see the notes after them.", "structure": {"cell": {"a": 8.406, "b": 9.512, "c": 9.01, "beta": 90.72}, "sites": [["Sr", "4e", 0.2484, 0.0865, 0.1113], ["Ga", "4e", 0.0731, 0.6902, 0.0534], ["Ga", "4e", 0.4305, 0.0747, 0.7282], ["Si", "4e", 0.0595, 0.0817, 0.7435], ["Si", "4e", 0.4463, 0.7008, 0.062], ["O", "4e", 0.0115, 0.0689, 0.3098], ["O", "4e", 0.0593, 0.6285, 0.6232], ["O", "4e", 0.0635, 0.1932, 0.6074], ["O", "4e", 0.2365, 0.0741, 0.8197], ["O", "4e", 0.2747, 0.6441, 0.0067], ["O", "4e", 0.4261, 0.1965, 0.5727], ["O", "4e", 0.4382, 0.6363, 0.6193], ["O", "4e", 0.4842, 0.0985, 0.3058]], "relaxed_in": "r²SCAN", "starting_structure": "a calculated one from the Materials Project"}, "values": {"host_band_gap_eV": 5.97, "stable_charges": [1, 0], "further_charges_may_be_stable": true, "transition_levels": [{"charges": "+1/0", "above_valence_band_eV": null, "below_conduction_band_eV": null}]}, "ground_state": {"method": "r²SCAN", "program": "our DFT code", "energy_above_hull_meV_per_atom": 0, "magnetic_order": "none"}, "notes_on_the_results": {"notes": ["VASP then ran HSE06 on two of the defect's structures and on the perfect cell, with the atoms held. Those are the states that were stable in r²SCAN or might become so, and the hybrid hasn't tested any other charge. The valence-band top is the perfect cell's highest level, moved by r²SCAN's step from its k-point to the true top, and the gap of 6.0 eV is HSE06's by our DFT code.", "As the Fermi level rises through the gap, the defect's charge goes from +1 to 0. (+1/0) isn't settled: at a charge of 0, the study in r²SCAN, with self-interaction taken out, traps its electron, and the hybrid binds it less than that study does, and by under 0.6 eV if at all, on a structure from that study. It isn't known whether the defect can turn negative.", "Counting from the valence-band top, the study from r²SCAN's energies, in the same gap, has (+1/0) at 5.53 eV. That study's energy at a charge of 0 isn't plain r²SCAN's, whose self-interaction tends to spread a carrier. The trapped electron's energy is taken from its orbital, as calculated in the same structure without that carrier.", "At a charge of +1, it has 4 O at 1.63 Å, where Ga had 4 O at 1.80 to 1.84 Å.", "With self-interaction taken out, the study in r²SCAN traps an electron 0.44 eV from the conduction-band bottom, at a charge of 0. Methods can differ by half an eV or more on such a carrier, even on one structure.", "These further numbers aren't settled. A state at a charge of 0 isn't counted, since a carrier is bound less than in r²SCAN with its self-interaction taken out. If it is counted, then by HSE06's own states, at +1 and 0, (+1/0) lies 0.46 eV inside the conduction band.", "No starting structure put a second electron into the first one's distortion, so a state with two may lie lower than any here, which would deepen its level or add one.", "HSE06 often makes so wide a gap too narrow, by a few tenths of an eV or, in the widest, by over 2 eV, so levels may lie further from one edge or both than is given, and one just inside the true gap may be missed.", "The remaining notes are on the crystal's structure and ground state.", "Learned potentials relaxed some other structures of this formula and put them higher, and DFT didn't calculate them, so one may still be lower."], "on_the_method": {"known_error": "This sort of defect wasn't checked systematically, but donors' levels deeper than 0.1 eV were 0.3 eV from measured ones on average, and anion vacancies' 0.5 eV."}}, "run_times": {"this_property": ["Our DFT code, r²SCAN single point (52 atoms, 16 k-points): 17 s on 16 vCPUs (Intel Xeon).", "Our DFT code, HSE06 single point (52 atoms, 8 k-points): 2.5 min on 32 vCPUs (Intel Xeon).", "Our DFT code, r²SCAN single point with band energies (52 atoms, 36 k-points, bands at 4 k-points): 33 s on 16 vCPUs (Intel Xeon).", "Our DFT code, r²SCAN DFPT Γ-point phonons, permittivity and Born charges with their ground state (52 atoms, 16 k-points, further k-points of its own for the field's response): 5.0 min on 16 vCPUs (Intel Xeon).", "pydefect, finite-size charge corrections, 19 runs: 2 to 3 s each on 4 vCPUs (AMD EPYC), summing to 43 s.", "Its runs, timed or not, include those on the perfect crystal, and the semilocal search for the defect's structures."]}}